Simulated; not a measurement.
{"formula": "Sr2GaSnS5", "space_group": "Cmc2_1", "property": "orbital make-up of the electronic states", "method": {"name": "r²SCAN, with Löwdin's projections of the states", "program": "our DFT code", "known_error": "In our tests on 61 crystals, our DFT code and VASP agreed within 0.05 eV on a centre and 1 point on a share nine times in ten, but another choice of orbitals often changes a share by 10 to 60% of itself, and typically moves a centre by 0.1 eV, or by 0.3 for an early metal's d and 0.7 for a metal's p."}, "notes": ["Our DFT code projects the states on free atoms' orbitals, made orthogonal by Löwdin's method, and our own script averages over energy, so counts and shares are approximate.", "A shell's centre is the mean energy of the middle 80% of its filled states, over all its element's atoms, and its marks are the means around their 10% and 90% points. Its count includes its share of the bonds, so a formally empty shell has one too.", "Energies are from the Fermi level, and states are counted down to −17 eV. A shell may have gaps between its marks, so its centre is a mean and needn't be a level. Weight in a distant band can pull a mark far out, and the centre too.", "Densities of states are of both spins, and are converged to about 5%, except beside narrow peaks and in dips. Those at the Fermi level are averaged over about 0.1 eV, so beside a steep edge they take in its tail.", "The rest of the states lies in shells that aren't named, such as most elements' outer s, or in no orbital, as between the atoms. Most metals' empty p shells aren't projected on, so their neighbours' counts and shares take in part of that weight.", "The empty d shell of Sr is projected on for the shares, and not for the counts.", "The d shell of Sr is wide enough to take in part of the neighbours' states, so its weight at the Fermi level can be too high.", "These states are calculated without spin–orbit coupling, which would split Sn 5p."], "structure": {"cell": {"a": 3.917, "b": 17.713, "c": 12.367}, "sites": [["Sr", "4a", 0, 0.1116, 0], ["Sr", "4a", 0, 0.1269, 0.3598], ["Ga", "4a", 0, 0.4439, 0.248], ["Sn", "4a", 0, 0.2114, 0.6501], ["S", "4a", 0, 0.0391, 0.6467], ["S", "4a", 0, 0.2851, 0.004], ["S", "4a", 0, 0.319, 0.3046], ["S", "4a", 0, 0.3528, 0.6767], ["S", "4a", 0, 0.4965, 0.907]], "relaxed_in": "r²SCAN", "starting_structure": "a calculated one from the Alexandria database"}, "values": {"filled_shells": {"Ga 4s": {"electrons_per_atom": 1.0, "centre_eV": -8.57, "lower_mark_eV": -14.3, "upper_mark_eV": -5.7}, "Ga 4p": {"electrons_per_atom": 1.7, "centre_eV": null, "lower_mark_eV": null, "upper_mark_eV": -3.1}, "Sn 5s": {"electrons_per_atom": 1.6, "centre_eV": -6.51, "lower_mark_eV": -11.9, "upper_mark_eV": -0.1}, "Sn 5p": {"electrons_per_atom": 1.8, "centre_eV": null, "lower_mark_eV": null, "upper_mark_eV": -2.9}, "S 3p": {"electrons_per_atom": 4.9, "centre_eV": -3.16, "lower_mark_eV": -5.6, "upper_mark_eV": -2.0}}, "states_at_the_fermi_level_per_eV_per_atom": 0.39, "mean_states_per_eV_per_atom_in_ranges_from_the_fermi_level": {"−1.5 to 0 eV": 0.074, "−0.3 to 0 eV": 0.33, "0 to 0.3 eV": 0.29, "0 to 1.5 eV": 0.083}, "shares_at_the_fermi_level_percent": {"S 3p": 49, "Sn 5s": 32, "Sr 4d": 6, "Sn 5p": 4, "Ga 4s": 2, "Ga 4p": 2, "the rest": 6}, "states_at_the_fermi_level_per_eV_per_atom_of_its_element": {"Sr 4d": 0.11, "Ga 4s": 0.068, "Ga 4p": 0.061, "Sn 5s": 1.13, "Sn 5p": 0.13, "S 3p": 0.35}}, "ground_state": {"method": "r²SCAN", "program": "our DFT code", "energy_above_hull_meV_per_atom": 66, "magnetic_order": "none"}, "notes_on_the_results": {"notes": ["Part of Ga 4p lies far down, among the s bands, which pull its lower mark down to −13.5 eV, and can pull its centre too, which comes out at −7.28 eV, so neither is given as a value.", "Part of Sn 5p lies far down, among the s bands, which pull its lower mark down to −13.3 eV, and can pull its centre too, which comes out at −5.90 eV, so neither is given as a value.", "Within 1.5 eV of the Fermi level the density of states, per eV and atom and averaged over about 0.1 eV, is highest (0.43) at −0.05 eV. It stays above half of that from −0.23 to +0.28 eV. Unaveraged, it is under 0.002, as in a gap or a very light band, from about −1.57 to −0.47 eV."]}, "run_times": {"this_property": ["Our DFT code, r²SCAN single point with density of states, 2 runs (18 atoms, 243 k-points, 1,734-point k-mesh for the density of states): 2.8 to 3.6 min each on 16 vCPUs (AMD EPYC).", "Of these, the runs added for the analysis of the shells (methods run: r²SCAN) used 45 vCPU-minutes.", "Of these, the runs added for the analysis of the Fermi level (methods run: r²SCAN) used 57 vCPU-minutes.", "A calculation may also rest on runs that weren't added for it."]}}